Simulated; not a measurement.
{"formula": "Ca2MgGa7", "space_group": "P-4m2", "property": "orbital make-up of the electronic states", "method": {"name": "r²SCAN, with Löwdin's projections of the states", "program": "our DFT code", "known_error": "In our tests on 61 crystals, our DFT code and VASP agreed within 0.05 eV on a centre and 1 point on a share nine times in ten, but another choice of orbitals often changes a share by 10 to 60% of itself, and typically moves a centre by 0.1 eV, or by 0.3 for an early metal's d and 0.7 for a metal's p."}, "notes": ["Our DFT code projects the states on free atoms' orbitals, made orthogonal by Löwdin's method, and our own script averages over energy, so counts and shares are approximate.", "A shell's centre is the mean energy of the middle 80% of its filled states, over all its element's atoms, and its marks are the means around their 10% and 90% points. Its count includes its share of the bonds, so a formally empty shell has one too.", "Energies are from the Fermi level, and states are counted down to −17 eV. A shell may have gaps between its marks, so its centre is a mean and needn't be a level. Weight in a distant band can pull a mark far out, and the centre too.", "Densities of states are of both spins, and are converged to about 5%, except beside narrow peaks and in dips. Those at the Fermi level are averaged over about 0.1 eV, so beside a steep edge they take in its tail.", "The rest of the states lies in shells that aren't named, such as most elements' outer s, or in no orbital, as between the atoms. Most metals' empty p shells aren't projected on, so their neighbours' counts and shares take in part of that weight.", "The empty d shell of Ca is projected on for the shares, and not for the counts.", "The d shell of Ca is wide enough to take in part of the neighbours' states, so its weight at the Fermi level can be too high."], "values": {"filled_shells": {"Ga 4s": {"electrons_per_atom": 1.1, "centre_eV": -6.88, "lower_mark_eV": -10.1, "upper_mark_eV": -2.6}, "Ga 4p": {"electrons_per_atom": 2.5, "centre_eV": -3.39, "lower_mark_eV": -8.1, "upper_mark_eV": -0.9}}, "states_at_the_fermi_level_per_eV_per_atom": 0.21, "mean_states_per_eV_per_atom_in_ranges_from_the_fermi_level": {"−1.5 to 0 eV": 0.3, "−0.3 to 0 eV": 0.21, "0 to 0.3 eV": 0.23, "0 to 1.5 eV": 0.35}, "shares_at_the_fermi_level_percent": {"Ga 4p": 64, "Ca 3d": 18, "Ga 4s": 13, "the rest": 6}, "states_at_the_fermi_level_per_eV_per_atom_of_its_element": {"Ca 3d": 0.19, "Ga 4s": 0.037, "Ga 4p": 0.19}}, "structure": {"cell": {"a": 4.285, "c": 10.997}, "sites": [["Ca", "2g", 0, 0.5, 0.26], ["Mg", "1a", 0, 0, 0], ["Ga", "1b", 0.5, 0.5, 0], ["Ga", "1c", 0.5, 0.5, 0.5], ["Ga", "1d", 0, 0, 0.5], ["Ga", "2g", 0, 0.5, 0.6338], ["Ga", "2g", 0, 0.5, 0.8567]], "relaxed_in": "r²SCAN", "starting_structure": "a calculated one from the Alexandria database"}, "ground_state": {"method": "r²SCAN", "program": "our DFT code", "energy_above_hull_meV_per_atom": 4, "magnetic_order": "none"}, "notes_on_the_results": {"notes": ["Within 1.5 eV of the Fermi level the density of states, per eV and atom and averaged over about 0.1 eV, is highest (0.55) at +0.85 eV. Within 1.5 eV of the Fermi level it is lowest (0.16) at +0.50 eV."]}, "run_times": {"this_property": ["Our DFT code, r²SCAN single point with density of states, 2 runs (10 atoms, 256 k-points, 1,350-point k-mesh for the density of states): 27 to 31 s each on 16 vCPUs (AMD EPYC).", "Of these, the runs added for the analysis of the shells (methods run: r²SCAN) used 8.3 vCPU-minutes.", "Of these, the runs added for the analysis of the Fermi level (methods run: r²SCAN) used 7.2 vCPU-minutes.", "A calculation may also rest on runs that weren't added for it."]}}